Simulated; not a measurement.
{"title": "O• taking H from (*Ge)₂(*SiH)GeH, on Si₀.₅Ge₀.₅(100)-(2×1), with one H on each dimer atom", "sort": "abstraction by a radical", "process": "chemical etching, by neutral molecules or atoms in a vacuum, with no ions, light or solvent", "equation": "(*Ge)₂(*SiH)GeH + O(g) → (*Ge)₂(*SiH)Ge• + OH(g)", "notation": "A star marks an atom that is bound to the rest of the solid, a dot a dangling bond, and (g) one molecule or atom in the gas.", "surface": "Si₀.₅Ge₀.₅(100)-(2×1), with one H on each dimer atom.", "molecules": ["O, oxygen atom"], "series": [{"series": "A radical takes an atom from the surface (the surface: Si₀.₅Ge₀.₅(100)-(2×1), with one H on each dimer atom; the site: 1; the bond: to H; the atom's end groups: H; the atom's bonds to the solid: 3)", "what_changes": "the etchant", "here": "O"}, {"series": "A radical takes an atom from the surface (the etchant: O; the atom's end groups: H; the atom's bonds to the solid: 3; the kind of bond: an end group's)", "what_changes": "the surface and its site", "here": "Si₀.₅Ge₀.₅(100)-(2×1), with one H on each dimer atom; site 1; (*Ge)₂(*SiH)GeH; bond to H"}], "method": {"slab": "The slab was cut from the bulk crystal, with 7 atomic layers and an H-capped back. The lowest 2 layers and their H are held. For this record DFT relaxed all but the 32 held atoms of the slab's 80 (Ge₂₈Si₂₈H₂₄), in a periodic cell of 11.07 by 11.07 Å at 90° (1.22 nm²) that is 25 Å high. The cell's sides and the held atoms' places were set beforehand, with our DFT code, another plane-wave PAW code.", "dft": "Plane-wave PAW DFT in VASP 6.6.1, with a cutoff of 500 eV, a 2×2 mesh of k-points shifted from Γ by 0.5 and 0.5 of a step, Gaussian smearing of 0.01 eV and a dipole correction. Each gas is one molecule in a box, at the same cutoff. The PAW datasets are VASP's Ge_GW, Ge_d, H_GW, O_GW_new and Si, whose projectors are applied in real space on slabs. Of an element's two, the one with the d shell as valence is for its atoms in the bonds that the search named, those that leave, those bound to N, O or F before the step, and a gas's. Structures were converged on r²SCAN+rVV10's own forces, to 0.03 eV/Å unless a doubt says otherwise, by our optimiser, in which a learned potential only chooses the next point. Each energy is then a single point from a fresh start, with its total moment held at a whole number. Where a closed shell on a slab had orbitals that polarise easily, or a narrow gap, a start with opposed moments was tried too, and a triplet if that won, if the gap was narrow or, in r²SCAN+rVV10, if one atom had filled and empty levels close together. A molecule with a small gap was tried at other total moments. Other methods began from r²SCAN+rVV10's moments, and on a slab kept an open shell's total. The lowest state is given, and that search can miss a lower one. The values in HSE06-D3(BJ), rev-vdW-DF2 and RPBE are such single points on r²SCAN+rVV10's structures, and not those methods' own minima or saddles. RPBE has no dispersion term, so can put a state that dispersion binds, as it does a large adsorbed molecule, far too high. The values on a finer k-mesh are single points on the same structures. Short launches in RPBE start each run, seed its spins, and print the charges of r²SCAN+rVV10's orbitals, which they then hold still. Their energies and forces, of which VASP can warn, aren't used. HSE06's exact exchange is on VASP's coarser grid (PRECFOCK = Fast), which by an estimate puts about 1% of such cases off by 0.02 to 0.05 eV, or over 10% of a small value.", "search": "Paths were searched with the potential PET-MAD (PET-MAD-S 1.6, learned from r²SCAN without spin), with D3(BJ) added. From 1 choice of reacting atoms it relaxed 80 poses with the bonds half made, tried to climb from 7 of them to saddles, and drove the bonds from 10 other starts, and found 10 paths, repeats included. One of the lowest paths was then tried in DFT. A lower path, or another reaction altogether, may exist. Any barrier between the gas and the path's start wasn't searched for in DFT. Beside those counts, a second search from 28 new starts, with another learned potential, offered DFT no further path. The lowest product was also sought by a second search, from new starts.", "zero_point_terms": "They are harmonic, from the vibrations of 7 atoms at and around the reacting bonds, with all the others held. DFT's are from central differences of 0.03 Å, which soften the turning of an X–H, so that a free H₂'s or HF's reads up to about 200i cm⁻¹. "}, "known_errors": ["For five abstractions of H from silanes and germane by H or Br atoms in the gas, whose measured activation energies are 0.03 to 0.22 eV, r²SCAN+rVV10 and HSE06-D3(BJ) gave no barrier, and CCSD(T) on r²SCAN+rVV10's paths was 67% too low, so all missed our mark. These checks, and any counts of repeated searches, are from calculations in our DFT code, another code. The quickest 26 of 28 steps that were searched afresh in both codes had the same sort of outcome, though in one a search found only a part of the path. Their r²SCAN+rVV10 barriers and other energies differed by a mean 0.018 eV (under 2%), and by at most 0.05 eV but for two reaction energies (0.13 and 0.28 eV), whose searches probably found different products. The other 2 weren't compared.", "In a random 44 steps with a whole barrier, a harder search from another seed moved that by a mean 0.04 eV (3%), and lowered no highest saddle by over 0.05 eV, but in two it found only a barrier 0.3 or 0.5 eV (5 or 48%) higher. Of eight with a partial or stray path, it lowered one by 1.05 eV (75% of those barriers' mean). Of 11 with no barrier, it gave a saddle in one. ", "Energies are electronic ones, extrapolated to no smearing, with no zero-point, thermal or entropy terms and no spin–orbit coupling. They hold for this slab and coverage, and the slab's size wasn't varied for this case."], "doubts": ["Semilocal DFT spreads an unpaired electron too widely, which usually lowers a radical's barriers, and can remove them.", "The alloy is one random arrangement, with each layer half Ge and every dimer Si–Ge, whereas Ge gathers at a real face.", "Some of these results are doubtful; see the notes after them."], "reacting_bonds": {"mechanism_searched": "The radical takes H from Ge, and leaves with it.", "site_and_mechanism": "directly", "bonds_to_form": ["O81–H76"], "bonds_to_break": ["Ge52–H76"]}, "outcome": "No barrier was found along this path. DFT followed it downhill to the reacted state. It starts 0.08 eV below the reactants apart, with the gas's nearest atom 2.5 Å from one of the surface's. The step's largest rise is from the path's end to the products apart.", "values": [{"quantity": "barrier from the path's start to its end", "definition": "No saddle was found, in r²SCAN+rVV10. The other methods didn't test that.", "eV": {"r²SCAN+rVV10": 0.0}}, {"quantity": "largest rise, with further reactions", "definition": "Each method's own largest rise from one state to a later one, between the reactants and the products, among the states that it calculated. In r²SCAN+rVV10 it's from the path's end to the products apart. It isn't that of the equation as written, since other bonds have changed too (in the path's end, Si43–Si51 parted).", "eV": {"r²SCAN+rVV10": 2.32, "HSE06-D3(BJ)": 2.23, "rev-vdW-DF2": 2.5, "RPBE": 2.06, "r²SCAN+rVV10 on a finer k-mesh": 2.32}, "agreement": "The slab's 3 methods with dispersion span 0.27 eV, or 12% of r²SCAN+rVV10's value.", "zero_point_term_to_add_eV": {"r²SCAN+rVV10": -0.13}}, {"quantity": "reaction energy", "definition": "The energy of the products apart less that of the reactants apart. It's negative where the step releases energy. The surface after was relaxed from this path's end, and may not be in its lowest form.", "eV": {"r²SCAN+rVV10": -1.51, "HSE06-D3(BJ)": -1.43, "rev-vdW-DF2": -1.62, "RPBE": -1.61, "r²SCAN+rVV10 on a finer k-mesh": -1.51}, "agreement": "The slab's 3 methods with dispersion agree on the sign, and span 0.19 eV, or 13% of r²SCAN+rVV10's value. RPBE, without dispersion, has the same sign as r²SCAN+rVV10.", "zero_point_term_to_add_eV": {"r²SCAN+rVV10": 0.03}}, {"quantity": "reaction energy before anything leaves, with further reactions", "definition": "The energy of the path's end less that of the reactants apart. It isn't that of the equation as written, since other bonds have changed too (in the path's end, Si43–Si51 parted).", "eV": {"r²SCAN+rVV10": -3.83, "HSE06-D3(BJ)": -3.67, "rev-vdW-DF2": -4.11, "RPBE": -3.67, "r²SCAN+rVV10 on a finer k-mesh": -3.83}, "agreement": "The slab's 3 methods with dispersion agree on the sign, and span 0.44 eV, or 11% of r²SCAN+rVV10's value. RPBE, without dispersion, has the same sign as r²SCAN+rVV10.", "zero_point_term_to_add_eV": {"r²SCAN+rVV10": 0.15}}, {"quantity": "desorption energy of what leaves, with further reactions", "definition": "The energy of the products apart less that of the path's end. It includes the surface's relaxation afterwards, and no barrier to it was searched for. It isn't that of the equation as written, since other bonds have changed too (in the path's end, Si43–Si51 parted).", "eV": {"r²SCAN+rVV10": 2.32, "HSE06-D3(BJ)": 2.23, "rev-vdW-DF2": 2.5, "RPBE": 2.06, "r²SCAN+rVV10 on a finer k-mesh": 2.32}, "agreement": "The slab's 3 methods with dispersion agree on the sign, and span 0.27 eV, or 12% of r²SCAN+rVV10's value. RPBE, without dispersion, has the same sign as r²SCAN+rVV10.", "zero_point_term_to_add_eV": {"r²SCAN+rVV10": -0.13}}], "notes": ["A separate search over sites and conformers found no product of this equation alone that lies more than 0.05 eV below this path's."], "states": {"about": "All of these are r²SCAN+rVV10's, unless a key names another method. An atom's number is its place in the cell, and a bonded neighbour is any atom within about 1.3 times the sum of the covalent radii, which at a saddle can be a mere contact. Energies count from the surface before the step, with any arriving gas far away. Stiff vibrations are the harmonic ones above 1300 cm⁻¹, of the atoms around the reacting bonds alone. An atom's moment is that within its Voronoi cell. A slab's gap and edges are those of the whole thin slab at its k-points, surface states and underside included, so they aren't the material's own. Those points omit Γ, so they can overstate even the slab's gap, and serve only to compare states. Where a molecule has no bound empty level, its LUMO is a state of its box. The dipole is the whole cell's, and is positive where its positive end is on top. Bader's charges are left out where their basins were doubtful, and on a slab with covalent bonds between like atoms, where their signs can mislead. Hirshfeld's are on another scale, and are usually several times smaller. ", "in_order": [{"state": "the surface before the step", "is": "a minimum", "lengths_Å": {"Ge52–H76": 1.54}, "stiff_vibrations_per_cm": [2055, 2156], "bonded_neighbours_Å": {"Ge52": "H76 1.54, Ge44 2.44, Ge45 2.45, Si49 2.45", "H76": "Ge52 1.54"}, "hirshfeld_charges_e": {"Ge52": 0.06, "H76": -0.06}, "gap_eV": {"r²SCAN+rVV10": 1.68, "HSE06-D3(BJ)": 2.07}, "band_edges_from_the_vacuum_eV": {"r²SCAN+rVV10": {"highest_filled": -5.06, "lowest_empty": -3.37}, "HSE06-D3(BJ)": {"highest_filled": -5.25, "lowest_empty": -3.18}}, "dipole_e_Å": 0.01}, {"state": "the arriving gas", "is": "an atom of O", "bonded_neighbours_Å": {"O81": "none"}, "hirshfeld_charges_e": {"O81": 0.0}, "moments_muB": {"molecule": 2.0, "O81": 2.0}}, {"state": "the path's start", "is": "no minimum, but the point from which DFT's free relaxation began, as the potential's search placed it", "energy_eV": -0.08, "lengths_Å": {"O81–H76": 2.5, "Ge52–H76": 1.55}}, {"state": "the path's end", "is": "a minimum", "energy_eV": -3.83, "lengths_Å": {"O81–H76": 0.96, "Ge52–H76": 3.22}, "stiff_vibrations_per_cm": [2163, 3803], "bonded_neighbours_Å": {"Ge52": "Ge45 2.45, Ge44 2.47, Si49 2.46", "H76": "O81 0.96", "O81": "H76 0.96, Si51 1.67"}, "hirshfeld_charges_e": {"Ge52": 0.01, "H76": 0.16, "O81": -0.29}, "moments_muB": {"cell": 0.0, "Ge52": 0.53, "Si43": -0.53}, "gap_eV": {"r²SCAN+rVV10": 0.65, "HSE06-D3(BJ)": 0.94}, "dipole_e_Å": 0.05, "other_bonds_since_the_reactants": "Si51–O81 formed, and Si43–Si51 parted"}, {"state": "the surface after the step", "is": "a minimum", "stiff_vibrations_per_cm": [2158], "bonded_neighbours_Å": {"Ge52": "Ge44 2.45, Ge45 2.46, Si49 2.46"}, "hirshfeld_charges_e": {"Ge52": 0.01}, "moments_muB": {"cell": 1.0, "Ge52": 0.59}, "gap_eV": {"r²SCAN+rVV10": 0.89, "HSE06-D3(BJ)": 1.23}, "band_edges_from_the_vacuum_eV": {"r²SCAN+rVV10": {"highest_filled": -5.0, "lowest_empty": -4.11}, "HSE06-D3(BJ)": {"highest_filled": -5.16, "lowest_empty": -3.93}}, "dipole_e_Å": -0.01}, {"state": "the leaving gas", "is": "a molecule of HO", "lengths_Å": {"O81–H76": 0.97}, "stiff_vibrations_per_cm": [3688], "bonded_neighbours_Å": {"H76": "O81 0.97", "O81": "H76 0.97"}, "hirshfeld_charges_e": {"H76": 0.16, "O81": -0.16}, "moments_muB": {"molecule": 1.0, "O81": 0.95}, "homo_lumo_gap_eV": {"r²SCAN+rVV10": 2.34, "HSE06-D3(BJ)": 4.09}}]}, "structures": {"about": "Positions in Å of the reacting groups and the atoms that hold them, with the vacuum along +z. The minima and saddles are r²SCAN+rVV10's. The slab is periodic in its plane, so two bonded atoms may be printed a cell apart.", "the path's start": "Ge44 6.83 1.44 13.97; Ge45 9.63 4.23 13.89; Si49 6.06 5.08 15.15; Si51 4.99 0.45 15.13; Ge52 7.77 3.33 15.22; H76 8.15 2.99 16.69; O81 7.93 2.88 19.18", "the path's end": "Ge44 6.76 1.40 14.03; Ge45 9.67 4.24 13.85; Si49 6.07 5.09 15.13; Si51 5.12 1.01 15.79; Ge52 7.80 3.34 15.14; H76 6.41 1.70 17.53; O81 5.61 1.97 17.06"}, "notes_on_the_results": {"doubts": ["By the path's end, Si43–Si51 parted too. The equation doesn't show that, and the energies include it.", "The total spin changes between the path's start and the path's end. The crossing between the spin states wasn't calculated, and may lie higher or slow the step.", "The single point of the path's end has a force of 0.11 eV/Å, where the run that made its structure had 0.02."]}, "run_times": ["search for the step's paths with the learned potential PET-MAD and D3(BJ) (81 atoms): 584 s on 16 vCPUs (AMD EPYC).", "starts for a second search with the learned potential PET-MAD and D3(BJ) (81 atoms): 196 s on 8 vCPUs (AMD EPYC).", "searches for saddles and their ends with a learned potential, and not DFT (81 atoms): 28 s on one shared H100.", "r²SCAN+rVV10 relaxation in VASP, with the learned potential PET-MAD choosing the steps (80 atoms): 683 s on 16 vCPUs (AMD EPYC).", "r²SCAN+rVV10 single point in VASP, after a rough start in RPBE, 9 runs (79 to 81 atoms): 266 to 16,887 s each on 32 vCPUs (AMD EPYC, Intel Xeon).", "r²SCAN+rVV10 relaxation of a molecule in VASP, with the learned potential PET-MAD choosing the steps, 2 runs (1 to 2 atoms): 122 to 153 s each on 8 vCPUs (AMD EPYC).", "r²SCAN+rVV10 single point of a molecule in VASP, after a rough start in RPBE, 4 runs (1 to 2 atoms): 240 to 351 s each on 8 vCPUs (AMD EPYC, Intel Xeon).", "r²SCAN+rVV10 search for saddles and their ends in VASP, with the learned potential PET-MAD choosing the steps (81 atoms): 12,854 s on 32 vCPUs (AMD EPYC).", "search for the lowest product with the learned potential PET-MAD and D3(BJ) (81 atoms): 63 s on 16 vCPUs (AMD EPYC).", "first guesses at the step's saddles with the learned potential PET-MAD and D3(BJ) (81 atoms): 146 s on 16 vCPUs (Intel Xeon).", "relaxations with a learned potential, and not DFT (79 atoms): 3 s on one shared H100.", "checks of the proposed structures with the learned potential PET-MAD and D3(BJ) (81 atoms): 30 s on 8 vCPUs (AMD EPYC).", "r²SCAN+rVV10 relaxation in VASP, with the learned potential PET-MAD choosing the steps, 3 runs (79 atoms): 850 to 1,819 s each on 32 vCPUs (Intel Xeon).", "rev-vdW-DF2 single point of a molecule in VASP, after a rough start in RPBE, 2 runs (1 to 2 atoms): 184 to 245 s each on 8 vCPUs (AMD EPYC).", "RPBE single point of a molecule in VASP, after a rough start in RPBE, 2 runs (1 to 2 atoms): 68 to 83 s each on 8 vCPUs (AMD EPYC, Intel Xeon).", "HSE06-D3(BJ) single point of a molecule in VASP, after a rough start in RPBE, 2 runs (1 to 2 atoms): 63 to 99 s each on 8 vCPUs (Intel Xeon).", "rev-vdW-DF2 single point in VASP, after a rough start in RPBE, 2 runs (79 to 80 atoms): 204 to 693 s each on 16 vCPUs (AMD EPYC).", "RPBE single point in VASP, after a rough start in RPBE, 2 runs (79 to 80 atoms): 174 to 562 s each on 16 vCPUs (AMD EPYC, Intel Xeon).", "HSE06-D3(BJ) single point in VASP, after a rough start in RPBE, 3 runs (79 to 81 atoms): 976 to 1,892 s each on 32 vCPUs (AMD EPYC).", "rev-vdW-DF2 single point in VASP, after a rough start in RPBE (81 atoms): 360 s on 32 vCPUs (AMD EPYC).", "RPBE single point in VASP, after a rough start in RPBE (81 atoms): 220 s on 32 vCPUs (AMD EPYC).", "r²SCAN+rVV10 force constants by finite differences in VASP, 3 runs (79 to 81 atoms): 2,735 to 7,750 s each on 32 vCPUs (AMD EPYC, Intel Xeon).", "r²SCAN+rVV10 force constants by finite differences in VASP, 2 runs (1 to 2 atoms): 648 to 1,099 s each on 8 vCPUs (AMD EPYC)."]}